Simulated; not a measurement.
{"material": "amorphous SiO₂/largely crystalline HfO₂ with an oxide layer of 50% Ca and 50% Mg", "family": "dipole layers between amorphous silica and largely crystalline hafnia", "design": {"dopant": "Mg", "codopant": "Ca", "share": 50}, "added_cations_1e14_per_cm2": {"Ca": 3.63, "Mg": 3.63}, "method": "Learned potentials made this structure. NEP89 quenched the two films, and PET-MAD relaxed them, and then, with every mass set to 25 u, melted the middle of the stack at 5000 K, held it at 3200 K for 4.5 ps, cooled it to 1400 K in 9 ps and then to 100 K, and relaxed it. r²SCAN at 500 eV (PAW, Γ point, dipole correction) then relaxed it for up to 12 steps, towards 0.12 eV/Å. Atoms tagged 0 stayed where the potentials put them, and those tagged 2 moved as one body. The undoped stacks' and crystalline oxides' values were calculated beforehand in the DFT code, with the same PAW files. A threshold shift is the vacuum step of a blank, which is the same stack with a layer of HfO₂, less this stack's.", "check_against_measurements": "This method missed its check: for six elements, differences between mean shifts were 0.32 V off, where 0.25 was allowed and predicting no change gives 0.44. That supports a large change's direction, and not its size. The other quantities are unchecked. No measured shift was compared for Ca.", "limits": "There is no silicon channel, gate metal or fixed charge, and the layer was put at the interface by hand. The potentials have no explicit long-range electrostatics. PET-MAD's energies favour large dipoles more than r²SCAN's do, so it probably exaggerates differences between layers. The slab's free faces can set its gap. The melt's height is fixed by an assumed volume for each oxide, which the added thickness mostly repeats.", "note": "This is one small glass. Its step scatters from glass to glass by 0.6 to 1.2 V, depending on the layer, so only the mean of many is a prediction. A state's shares are as the DFT code divides it among the atoms, and another division would give other shares.", "zero_of_the_shifts": "The blank only adds HfO₂ to HfO₂, which should shift nothing, yet its vacuum step lies 0.26 ± 0.05 V from that of the stack with no layer, for an unknown cause. So the zero of these shifts is unsure by about that much, and those from the blank were mostly more negative than the measured ones.", "threshold_shift_of_all_cells_V": {"mean": -0.598, "standard_error": 0.076, "cells": 128, "mean_from_the_stack_with_no_layer": -0.333}, "r2SCAN": {"vacuum_step_hafnia_less_silica_eV": -0.84, "slab_gap_eV": 4.206, "highest_filled_state_shares": {"O": 0.95, "Si": 0.01, "Hf": 0.03, "Ca": 0.01, "Mg": 0.0}, "lowest_empty_state_shares": {"O": 0.45, "Si": 0.01, "Hf": 0.52, "Ca": 0.01, "Mg": 0.01}, "threshold_shift_V": -0.426, "largest_force_left_eV_per_angstrom": 0.088, "dopants": {"Ca": {"effective_coordination_number": 4.6, "oxygen_bond_angstrom": 2.333, "share_of_its_oxygens_on_Si": 0.76, "share_of_its_oxygens_on_Hf": 0.35}, "Mg": {"effective_coordination_number": 3.82, "oxygen_bond_angstrom": 2.027, "share_of_its_oxygens_on_Si": 0.57, "share_of_its_oxygens_on_Hf": 0.43}}, "Si_O_Si_bridges": 39, "oxygens_on_one_Si": 17, "O_O_bonds": 0}, "structure_from_the_learned_potentials": {"cell_angstrom": [10.5, 10.5, 28.0], "elements": "O O Si O O O O O O Si Si O Si Si Si O O O Si O O O Si O O O Si Si O O Si O O O Si O Si O O Si O O O O O Si O Si O Si Si O O Si Si Si O O O O O Si O O O O Si Si O O O O Hf O O Hf Hf O O Hf O O O Hf O O O O O O O O O Hf O O O Hf Hf O O Hf O Hf O O Hf O Hf O Hf O O O Hf O Hf Hf O O O O O Hf Hf O Hf Hf Hf Hf O O O O O O Hf O O O O Hf O O Ca Mg Mg O O O O O Mg O Ca Mg O O Ca Ca", "tags": "0111101110000010111110111110000101101110001000100110001101101110110101012112212111112221121122221122211112222121211112222211211211111122112222221111111111111111", "positions_angstrom": [[4.499, 5.243, 7.971], [1.934, 2.109, 9.492], [4.868, 4.058, 11.799], [5.576, 2.606, 11.731], [4.172, 9.872, 13.015], [5.368, 9.921, 7.8], [7.621, 2.538, 13.861], [10.057, 2.625, 12.632], [7.525, 6.491, 10.92], [0.792, 3.009, 8.621], [7.914, 2.068, 6.347], [8.447, 5.785, 8.48], [2.76, 0.124, 5.606], [0.438, 2.083, 5.836], [8.721, 6.915, 9.62], [2.792, 8.955, 5.193], [3.456, 4.076, 12.527], [10.18, 7.101, 10.095], [7.546, 5.463, 12.285], [7.722, 8.241, 9.426], [2.023, 8.538, 12.074], [0.823, 3.657, 5.452], [5.722, 9.486, 12.886], [6.051, 0.942, 9.809], [5.984, 5.052, 12.546], [8.116, 1.911, 10.983], [2.081, 0.488, 9.949], [3.788, 9.513, 7.994], [1.086, 4.467, 7.902], [6.609, 2.054, 5.342], [2.963, 7.455, 6.024], [5.3, 7.164, 9.449], [4.731, 3.863, 5.716], [4.754, 4.732, 10.347], [4.185, 5.942, 9.417], [4.02, 1.155, 5.188], [2.348, 6.651, 15.286], [7.993, 6.131, 13.635], [6.378, 8.905, 14.222], [8.201, 5.135, 7.023], [9.337, 1.757, 5.594], [6.716, 5.608, 6.454], [0.871, 10.006, 9.704], [8.079, 3.522, 7.051], [2.84, 0.066, 7.226], [6.01, 0.874, 8.216], [5.872, 8.415, 11.644], [5.057, 2.26, 5.874], [9.622, 5.495, 6.253], [9.258, 3.012, 11.198], [6.584, 1.448, 11.245], [3.342, 8.028, 7.501], [1.396, 0.926, 5.146], [5.08, 5.308, 6.441], [2.57, 9.918, 12.679], [6.594, 2.496, 15.123], [7.493, 1.018, 7.537], [2.397, 0.689, 11.588], [3.692, 6.871, 14.416], [1.676, 6.366, 6.041], [2.804, 6.518, 9.995], [6.469, 7.732, 10.349], [10.153, 3.194, 9.838], [4.261, 6.503, 5.643], [3.412, 10.012, 9.514], [8.534, 4.395, 11.595], [0.707, 5.04, 6.39], [9.234, 2.409, 14.126], [0.707, 1.94, 7.418], [2.584, 5.658, 16.6], [5.08, 1.998, 7.487], [9.422, 0.88, 14.624], [9.153, 4.727, 21.315], [5.648, 10.277, 19.175], [7.36, 10.29, 17.094], [3.902, 2.141, 22.42], [7.402, 2.142, 22.422], [3.971, 2.912, 17.28], [5.651, 6.09, 22.795], [2.277, 9.105, 17.49], [2.143, 10.303, 19.195], [5.628, 7.539, 19.079], [7.621, 5.028, 17.173], [9.008, 9.01, 17.399], [0.398, 8.864, 21.039], [9.154, 3.285, 22.844], [3.901, 8.863, 21.036], [5.064, 5.727, 17.015], [7.383, 2.487, 16.669], [3.906, 6.142, 20.837], [0.323, 2.421, 17.127], [2.089, 2.301, 18.786], [7.396, 8.862, 21.037], [9.146, 9.976, 21.322], [7.4, 6.143, 20.837], [9.147, 0.842, 22.794], [2.235, 4.985, 19.11], [0.486, 6.114, 18.762], [5.649, 9.98, 21.325], [7.406, 3.613, 21.028], [2.151, 3.283, 22.838], [0.392, 1.113, 18.688], [5.776, 2.302, 18.844], [5.773, 3.914, 17.398], [9.39, 7.398, 18.497], [0.402, 6.144, 20.835], [5.654, 4.73, 21.313], [5.65, 0.845, 22.801], [0.398, 7.386, 22.425], [9.101, 10.225, 19.142], [3.9, 7.388, 22.425], [7.263, 7.784, 17.191], [9.146, 8.531, 22.849], [5.718, 4.968, 19.221], [9.179, 3.648, 17.296], [0.164, 5.046, 17.073], [7.381, 6.332, 18.702], [0.4, 2.14, 22.419], [2.149, 6.088, 22.791], [3.904, 3.612, 21.027], [2.15, 0.841, 22.792], [0.398, 0.893, 20.836], [9.264, 8.788, 15.452], [7.379, 1.118, 18.703], [7.396, 7.387, 22.426], [2.368, 2.707, 15.283], [2.006, 3.63, 16.976], [2.149, 9.975, 21.32], [5.679, 8.963, 17.664], [3.889, 6.359, 18.519], [1.975, 7.544, 18.706], [9.028, 2.249, 18.81], [9.178, 4.94, 19.202], [3.987, 8.044, 17.213], [3.907, 0.893, 20.838], [2.149, 8.53, 22.848], [3.873, 1.377, 18.776], [3.782, 0.124, 17.143], [7.397, 0.893, 20.838], [0.402, 3.613, 21.025], [5.647, 8.534, 22.854], [2.153, 4.727, 21.313], [9.15, 6.09, 22.793], [5.652, 3.287, 22.84], [2.646, 6.337, 12.435], [0.331, 9.963, 15.05], [3.844, 1.442, 15.603], [9.545, 3.631, 15.137], [5.714, 1.17, 15.081], [1.258, 6.014, 14.248], [5.763, 3.862, 15.28], [1.613, 8.066, 15.847], [7.741, 10.135, 14.912], [0.416, 10.115, 17.181], [1.949, 2.48, 13.104], [1.332, 8.15, 10.198], [6.603, 0.263, 12.345], [1.884, 0.061, 14.011], [9.721, 6.146, 15.019], [5.797, 6.276, 14.853]]}, "structure_after_r2SCAN": {"cell_angstrom": [10.5, 10.5, 28.0], "elements": "O O Si O O O O O O Si Si O Si Si Si O O O Si O O O Si O O O Si Si O O Si O O O Si O Si O O Si O O O O O Si O Si O Si Si O O Si Si Si O O O O O Si O O O O Si Si O O O O Hf O O Hf Hf O O Hf O O O Hf O O O O O O O O O Hf O O O Hf Hf O O Hf O Hf O O Hf O Hf O Hf O O O Hf O Hf Hf O O O O O Hf Hf O Hf Hf Hf Hf O O O O O O Hf O O O O Hf O O Ca Mg Mg O O O O O Mg O Ca Mg O O Ca Ca", "tags": "0111101110000010111110111110000101101110001000100110001101101110110101012112212111112221121122221122211112222121211112222211211211111122112222221111111111111111", "positions_angstrom": [[4.499, 5.243, 7.971], [1.956, 2.153, 9.494], [5.044, 4.109, 11.769], [5.703, 2.631, 11.727], [4.366, 9.924, 12.931], [5.368, 9.921, 7.8], [7.869, 2.558, 13.653], [10.232, 2.593, 12.44], [7.657, 6.535, 10.863], [0.792, 3.009, 8.621], [7.914, 2.068, 6.347], [8.447, 5.785, 8.48], [2.76, 0.124, 5.606], [0.438, 2.083, 5.836], [8.815, 6.949, 9.552], [2.792, 8.955, 5.193], [3.62, 4.154, 12.456], [10.285, 7.141, 9.993], [7.721, 5.506, 12.216], [7.825, 8.277, 9.353], [2.151, 8.619, 12.048], [0.823, 3.657, 5.452], [5.901, 9.493, 12.819], [6.042, 0.946, 9.807], [6.172, 5.09, 12.503], [8.177, 1.94, 10.851], [2.11, 0.539, 9.953], [3.788, 9.513, 7.994], [1.086, 4.467, 7.902], [6.609, 2.054, 5.342], [2.963, 7.455, 6.024], [5.415, 7.192, 9.373], [4.731, 3.863, 5.716], [4.944, 4.797, 10.32], [4.294, 5.976, 9.402], [4.02, 1.155, 5.188], [2.614, 6.627, 15.106], [8.217, 6.197, 13.532], [6.567, 8.898, 14.144], [8.201, 5.135, 7.023], [9.337, 1.757, 5.594], [6.716, 5.608, 6.454], [0.864, 10.094, 9.762], [8.079, 3.522, 7.051], [2.84, 0.066, 7.226], [6.01, 0.874, 8.216], [5.996, 8.422, 11.578], [5.057, 2.26, 5.874], [9.622, 5.495, 6.253], [9.326, 3.015, 11.11], [6.677, 1.463, 11.197], [3.342, 8.028, 7.501], [1.396, 0.926, 5.146], [5.08, 5.308, 6.441], [2.764, 9.983, 12.627], [6.857, 2.49, 14.923], [7.493, 1.018, 7.537], [2.545, 0.752, 11.552], [3.94, 6.892, 14.223], [1.676, 6.366, 6.041], [2.924, 6.561, 9.979], [6.585, 7.753, 10.275], [10.143, 3.229, 9.74], [4.261, 6.503, 5.643], [3.393, 9.992, 9.506], [8.675, 4.42, 11.53], [0.707, 5.04, 6.39], [9.467, 2.398, 13.945], [0.707, 1.94, 7.418], [2.906, 5.664, 16.416], [5.08, 1.998, 7.487], [9.648, 0.874, 14.435], [9.523, 4.721, 21.057], [6.004, 10.268, 18.916], [7.703, 10.281, 16.846], [4.272, 2.134, 22.162], [7.772, 2.135, 22.164], [4.312, 2.896, 17.074], [6.021, 6.083, 22.537], [2.616, 9.099, 17.241], [2.503, 10.295, 18.938], [5.978, 7.539, 18.827], [7.96, 5.021, 16.92], [9.346, 9.001, 17.166], [0.768, 8.858, 20.781], [9.524, 3.279, 22.586], [4.271, 8.857, 20.778], [5.38, 5.711, 16.807], [7.696, 2.471, 16.431], [4.276, 6.135, 20.578], [0.667, 2.418, 16.89], [2.434, 2.288, 18.556], [7.766, 8.856, 20.779], [9.516, 9.97, 21.064], [7.77, 6.137, 20.578], [9.517, 0.835, 22.536], [2.591, 4.97, 18.868], [0.85, 6.116, 18.509], [6.019, 9.973, 21.067], [7.776, 3.607, 20.77], [2.521, 3.276, 22.58], [0.737, 1.112, 18.441], [6.133, 2.295, 18.626], [6.1, 3.896, 17.189], [9.756, 7.381, 18.225], [0.772, 6.138, 20.577], [6.024, 4.723, 21.055], [6.02, 0.838, 22.543], [0.768, 7.38, 22.167], [9.454, 10.212, 18.891], [4.27, 7.381, 22.167], [7.612, 7.771, 16.955], [9.516, 8.525, 22.591], [6.106, 4.966, 18.979], [9.518, 3.645, 17.065], [0.507, 5.034, 16.833], [7.738, 6.32, 18.449], [0.77, 2.134, 22.16], [2.52, 6.081, 22.533], [4.274, 3.605, 20.768], [2.52, 0.834, 22.534], [0.768, 0.886, 20.577], [9.559, 8.776, 15.215], [7.724, 1.11, 18.458], [7.766, 7.381, 22.168], [2.716, 2.748, 15.091], [2.349, 3.63, 16.789], [2.52, 9.968, 21.062], [6.017, 8.949, 17.411], [4.224, 6.373, 18.292], [2.331, 7.549, 18.478], [9.372, 2.237, 18.566], [9.539, 4.93, 18.945], [4.323, 8.036, 16.962], [4.278, 0.886, 20.579], [2.52, 8.524, 22.589], [4.226, 1.361, 18.526], [4.124, 0.104, 16.896], [7.767, 0.887, 20.58], [0.772, 3.606, 20.766], [6.017, 8.528, 22.596], [2.524, 4.72, 21.055], [9.52, 6.083, 22.535], [6.022, 3.281, 22.582], [2.85, 6.389, 12.308], [0.575, 10.008, 14.869], [4.105, 1.378, 15.341], [9.846, 3.618, 14.918], [5.998, 1.155, 14.874], [1.515, 5.97, 14.089], [6.04, 3.855, 15.082], [1.873, 8.023, 15.666], [7.996, 10.122, 14.736], [0.746, 10.114, 16.943], [2.12, 2.599, 12.997], [1.399, 8.24, 10.191], [6.792, 0.255, 12.264], [2.17, 0.145, 13.986], [9.985, 6.234, 14.874], [6.039, 6.304, 14.713]]}, "run_times": ["melt and quench of 2 cells with the learned potential PET-MAD, 64 runs (160 atoms): 2,110 to 10,808 s each on 4 vCPUs (AMD EPYC, Intel Xeon).", "r²SCAN relaxation, 128 runs (160 atoms): 82 to 822 s each on 16 vCPUs (AMD EPYC, Intel Xeon).", "HSE06 single point, 4 runs (160 atoms): 378 to 899 s each on 16 vCPUs (AMD EPYC, Intel Xeon)."]}